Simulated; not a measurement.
{"material": "amorphous SiO₂/largely crystalline HfO₂ with an oxide layer of 50% W and 50% Zr, at 10.9×10¹⁴ cations/cm²", "family": "thinner and thicker dipole layers between amorphous silica and largely crystalline hafnia", "design": {"dopant": "Zr", "codopant": "W", "share": 50, "cations": 12}, "added_cations_1e14_per_cm2": {"W": 5.44, "Zr": 5.44}, "method": "Learned potentials made this structure. NEP89 quenched the two films, and PET-MAD relaxed them, and then, with every mass set to 25 u, melted the middle of the stack at 5000 K, held it at 3200 K for 4.5 ps, cooled it to 1400 K in 9 ps and then to 100 K, and relaxed it. r²SCAN at 500 eV (PAW, Γ point, dipole correction) then relaxed it for up to 12 steps, towards 0.12 eV/Å. Atoms tagged 0 stayed where the potentials put them, and those tagged 2 moved as one body. The undoped stacks' and crystalline oxides' values were calculated beforehand in the DFT code, with the same PAW files. A threshold shift is the vacuum step of a blank, which is the same stack with a layer of HfO₂, less this stack's. The blank's layer has as many cations as this one. What HSE06 adds to the blank is taken from a blank with eight. No cell was tested for whether bonds still join the silica to the hafnia.", "check_against_measurements": "At this dose the method failed its check. With La, Al and Y, mean shifts from the blank were 0.37 V off, where predicting no shift gives 0.29, though the three came out in the measured order. From the stack with no layer, which wasn't the check's zero, they were 0.20 V off. The measured values were interpolated or scaled from other doses, and the other elements and quantities are unchecked at this one. No measured shift was compared for W. No measured shift was compared for Zr.", "limits": "There is no silicon channel, gate metal or fixed charge, and the layer was put at the interface by hand. The potentials have no explicit long-range electrostatics. PET-MAD's energies favour large dipoles more than r²SCAN's do, so it probably exaggerates differences between layers. The slab's free faces can set its gap. The melt's height is fixed by an assumed volume for each oxide, which the added thickness mostly repeats.", "note": "This is one small glass. Its step scatters from glass to glass by 0.6 to 1.2 V, depending on the layer, so only the mean of many is a prediction. A state's shares are as the DFT code divides it among the atoms, and another division would give other shares.", "zero_of_the_shifts": "The blank only adds HfO₂ to HfO₂, which should shift nothing, yet its vacuum step lies 0.41 ± 0.05 V from that of the stack with no layer, for an unknown cause. So the zero of these shifts is unsure by about that much, and those from the blank were mostly more negative than the measured ones. This layer's mean shift is negative from the blank and positive from the stack with no layer, so the calculation doesn't show which way it moves a threshold.", "threshold_shift_of_all_cells_V": {"mean": -0.16, "standard_error": 0.068, "cells": 128, "mean_from_the_stack_with_no_layer": 0.25}, "r2SCAN": {"vacuum_step_hafnia_less_silica_eV": -2.161, "slab_gap_eV": 3.161, "highest_filled_state_shares": {"O": 0.95, "Si": 0.0, "Hf": 0.04, "Zr": 0.01, "W": 0.0}, "lowest_empty_state_shares": {"O": 0.39, "Si": 0.0, "Hf": 0.04, "Zr": 0.02, "W": 0.56}, "threshold_shift_V": -0.63, "largest_force_left_eV_per_angstrom": 0.108, "dopants": {"W": {"effective_coordination_number": 4.23, "oxygen_bond_angstrom": 1.814, "share_of_its_oxygens_on_Si": 0.11, "share_of_its_oxygens_on_Hf": 0.41}, "Zr": {"effective_coordination_number": 5.52, "oxygen_bond_angstrom": 2.092, "share_of_its_oxygens_on_Si": 0.16, "share_of_its_oxygens_on_Hf": 0.53}}, "Si_O_Si_bridges": 44, "oxygens_on_one_Si": 8, "O_O_bonds": 0}, "structure_from_the_learned_potentials": {"cell_angstrom": [10.5, 10.5, 32.0], "elements": "O O O O O O Si O O O O Si O Si O O O O O O Si Si O O O Si O O Si Si O O Si O O O Si Si O O O Si O Si O Si O O O O O Si Si Si O O Si Si O Si O Si O Si O O O Si O O O Si O Hf Hf O O Hf O Hf Hf O O Hf O O Hf O O O O O Hf Hf Hf O O O O O O Hf O Hf O O O Hf O Hf O Hf Hf Hf O O Hf O O O O O O Hf O O O O O O O O Hf O O O Hf Hf O O Hf Hf O O O O O Zr O W O O O O O O O Zr O W O Zr O O W O O O O Zr O O O O O O Zr O W W W O Zr O O O", "tags": "011100101001001010101011100101000010110010110100011001110010010011011101122211221122222221111111222122221222111221111121211112221121122121222111111111111111111111111111111111111111111111", "positions_angstrom": [[5.513, 0.102, 5.692], [9.963, 0.556, 10.065], [10.451, 6.291, 12.326], [6.026, 6.984, 10.596], [1.048, 9.253, 6.456], [4.401, 6.578, 8.58], [4.291, 3.74, 9.871], [0.268, 1.223, 5.651], [5.991, 2.324, 13.168], [9.171, 1.807, 7.637], [7.974, 6.078, 5.523], [4.434, 2.405, 12.705], [6.774, 4.021, 6.501], [9.333, 6.546, 8.265], [7.856, 1.086, 12.031], [2.059, 8.61, 8.769], [9.912, 8.771, 11.475], [5.366, 3.629, 8.583], [9.43, 6.698, 9.866], [2.837, 3.448, 9.143], [5.081, 7.707, 9.515], [8.251, 4.642, 6.302], [3.903, 5.098, 10.782], [8.096, 6.796, 12.148], [1.965, 10.353, 16.331], [6.03, 10.327, 8.706], [4.247, 4.987, 6.538], [6.178, 0.403, 10.19], [10.263, 1.562, 8.79], [2.483, 8.518, 10.302], [8.074, 7.434, 7.71], [4.642, 2.486, 6.284], [9.298, 1.867, 6.017], [9.106, 3.44, 5.58], [0.455, 0.544, 12.634], [2.879, 0.58, 6.191], [6.71, 0.024, 11.664], [2.531, 5.632, 11.506], [4.71, 0.629, 8.166], [7.489, 8.835, 5.596], [3.228, 1.278, 12.944], [4.408, 0.924, 6.576], [2.131, 7.082, 10.935], [1.676, 1.629, 12.561], [7.22, 0.104, 7.653], [5.673, 9.207, 14.023], [5.75, 8.758, 8.469], [9.016, 5.047, 7.691], [2.831, 7.26, 6.635], [1.729, 2.01, 10.993], [1.736, 9.742, 10.984], [1.318, 0.357, 6.572], [1.547, 7.996, 7.362], [1.522, 3.276, 10.041], [2.405, 5.58, 13.116], [1.334, 4.577, 11.01], [7.268, 7.373, 6.276], [4.265, 6.544, 6.958], [7.308, 9.054, 11.472], [5.257, 3.793, 6.97], [1.049, 0.831, 8.108], [6.746, 7.601, 11.902], [5.643, 7.14, 6.316], [7.098, 10.354, 6.041], [4.491, 2.664, 11.085], [4.086, 8.643, 10.4], [0.276, 7.023, 7.644], [0.187, 10.175, 11.254], [5.83, 7.784, 13.242], [0.201, 3.066, 9.18], [8.124, 0.929, 5.379], [9.507, 7.198, 11.417], [4.746, 5.274, 20.754], [0.465, 1.914, 26.19], [0.466, 7.169, 26.188], [5.718, 3.067, 26.612], [7.526, 4.884, 20.948], [5.899, 3.531, 21.164], [9.219, 8.319, 26.613], [9.216, 9.754, 25.085], [0.689, 1.085, 22.413], [9.057, 7.279, 22.304], [2.21, 8.317, 26.615], [7.465, 7.17, 26.194], [7.465, 0.665, 24.604], [3.965, 0.665, 24.602], [2.216, 4.503, 25.092], [5.716, 8.318, 26.621], [9.216, 5.876, 26.562], [5.645, 2.204, 22.76], [7.568, 2.427, 21.143], [0.343, 4.99, 21.005], [3.06, 8.882, 17.03], [4.615, 1.082, 19.34], [7.421, 1.132, 22.612], [5.984, 7.381, 22.49], [7.469, 3.391, 24.797], [3.965, 5.916, 24.607], [0.468, 5.908, 24.609], [6.537, 7.54, 19.9], [0.467, 3.382, 24.8], [3.965, 7.167, 26.193], [5.712, 0.627, 26.559], [2.214, 9.752, 25.083], [4.703, 9.154, 15.372], [0.465, 8.632, 24.79], [2.218, 5.875, 26.563], [5.717, 4.508, 25.088], [2.074, 7.216, 16.794], [3.989, 1.034, 22.519], [2.166, 8.787, 18.904], [5.715, 9.755, 25.089], [9.219, 4.505, 25.091], [7.541, 6.018, 22.552], [3.974, 7.604, 20.746], [9.386, 1.943, 22.701], [9.31, 3.513, 21.148], [5.7, 10.073, 22.975], [2.213, 3.064, 26.62], [7.361, 0.661, 17.302], [3.966, 3.39, 24.802], [2.244, 7.369, 22.623], [0.633, 2.476, 20.836], [4.1, 6.294, 22.514], [5.694, 4.804, 22.974], [9.214, 0.624, 26.557], [3.966, 8.638, 24.804], [0.465, 0.658, 24.605], [6.19, 0.133, 20.545], [2.319, 2.174, 22.709], [7.464, 5.917, 24.609], [5.785, 5.305, 18.325], [6.871, 9.03, 21.465], [9.216, 3.066, 26.617], [5.714, 5.876, 26.561], [8.363, 3.963, 13.718], [7.466, 1.921, 26.186], [0.33, 6.389, 22.389], [7.465, 8.639, 24.802], [2.214, 0.622, 26.556], [3.964, 1.917, 26.188], [1.288, 1.321, 17.368], [2.269, 10.081, 22.954], [3.718, 4.92, 16.176], [6.129, 3.213, 16.381], [6.26, 5.948, 15.505], [8.933, 3.263, 19.19], [1.411, 6.677, 18.599], [6.834, 4.011, 11.24], [6.368, 9.803, 16.68], [2.541, 4.833, 22.664], [10.115, 7.788, 18.292], [3.606, 10.491, 20.8], [4.382, 7.5, 18.07], [4.026, 2.587, 20.818], [2.524, 5.27, 19.51], [1.525, 3.055, 16.226], [2.446, 4.295, 14.687], [0.699, 7.629, 20.565], [7.626, 2.988, 12.355], [9.818, 2.231, 16.926], [7.724, 2.658, 17.846], [3.937, 3.541, 13.74], [8.351, 9.871, 22.52], [10.187, 9.152, 19.464], [4.809, 10.191, 17.738], [10.445, 0.102, 18.432], [8.463, 4.326, 16.683], [0.219, 4.84, 14.937], [10.238, 4.414, 12.845], [0.573, 10.096, 20.995], [6.0, 2.574, 19.09], [6.99, 9.714, 14.895], [9.236, 4.748, 22.991], [8.54, 9.228, 20.008], [9.356, 3.187, 11.574], [2.207, 3.81, 20.947], [2.837, 1.617, 18.511], [5.478, 4.858, 16.548], [5.073, 6.688, 19.477], [10.225, 4.031, 16.522], [1.224, 2.965, 13.411], [2.33, 8.892, 21.189], [0.352, 5.02, 17.826], [7.027, 8.414, 17.363], [5.535, 10.299, 12.81]]}, "structure_after_r2SCAN": {"cell_angstrom": [10.5, 10.5, 32.0], "elements": "O O O O O O Si O O O O Si O Si O O O O O O Si Si O O O Si O O Si Si O O Si O O O Si Si O O O Si O Si O Si O O O O O Si Si Si O O Si Si O Si O Si O Si O O O Si O O O Si O Hf Hf O O Hf O Hf Hf O O Hf O O Hf O O O O O Hf Hf Hf O O O O O O Hf O Hf O O O Hf O Hf O Hf Hf Hf O O Hf O O O O O O Hf O O O O O O O O Hf O O O Hf Hf O O Hf Hf O O O O O Zr O W O O O O O O O Zr O W O Zr O O W O O O O Zr O O O O O O Zr O W W W O Zr O O O", "tags": "011100101001001010101011100101000010110010110100011001110010010011011101122211221122222221111111222122221222111221111121211112221121122121222111111111111111111111111111111111111111111111", "positions_angstrom": [[5.513, 0.102, 5.692], [10.015, 0.557, 10.086], [10.503, 6.273, 12.31], [6.069, 6.938, 10.553], [1.048, 9.253, 6.456], [4.401, 6.578, 8.58], [4.301, 3.722, 9.846], [0.268, 1.223, 5.651], [6.119, 2.301, 13.116], [9.171, 1.807, 7.637], [7.974, 6.078, 5.523], [4.562, 2.397, 12.642], [6.774, 4.021, 6.501], [9.333, 6.546, 8.265], [7.996, 1.029, 12.016], [2.059, 8.61, 8.769], [9.97, 8.785, 11.522], [5.366, 3.629, 8.583], [9.459, 6.722, 9.863], [2.837, 3.448, 9.143], [5.105, 7.69, 9.507], [8.251, 4.642, 6.302], [3.953, 5.08, 10.757], [8.153, 6.802, 12.134], [2.396, 10.653, 16.204], [6.03, 10.327, 8.706], [4.247, 4.987, 6.538], [6.252, 0.451, 10.158], [10.263, 1.562, 8.79], [2.511, 8.513, 10.287], [8.074, 7.434, 7.71], [4.642, 2.486, 6.284], [9.298, 1.867, 6.017], [9.106, 3.44, 5.58], [0.567, 0.562, 12.667], [2.879, 0.58, 6.191], [6.823, 0.019, 11.593], [2.588, 5.644, 11.454], [4.71, 0.629, 8.166], [7.489, 8.835, 5.596], [3.348, 1.3, 12.954], [4.408, 0.924, 6.576], [2.133, 7.054, 10.845], [1.784, 1.657, 12.597], [7.22, 0.104, 7.653], [5.86, 9.231, 13.925], [5.75, 8.758, 8.469], [9.016, 5.047, 7.691], [2.831, 7.26, 6.635], [1.811, 2.013, 11.021], [1.791, 9.734, 11.002], [1.318, 0.357, 6.572], [1.547, 7.996, 7.362], [1.541, 3.257, 10.062], [2.546, 5.691, 13.062], [1.391, 4.557, 11.047], [7.268, 7.373, 6.276], [4.265, 6.544, 6.958], [7.352, 9.028, 11.348], [5.257, 3.793, 6.97], [1.049, 0.831, 8.108], [6.806, 7.583, 11.83], [5.643, 7.14, 6.316], [7.098, 10.354, 6.041], [4.586, 2.643, 11.03], [4.116, 8.606, 10.418], [0.276, 7.023, 7.644], [0.252, 10.193, 11.286], [5.899, 7.795, 13.172], [0.212, 3.055, 9.211], [8.124, 0.929, 5.379], [9.567, 7.209, 11.416], [5.318, 5.52, 20.595], [1.061, 2.198, 26.014], [1.061, 7.452, 26.012], [6.314, 3.351, 26.435], [8.116, 5.138, 20.752], [6.468, 3.781, 20.994], [9.815, 8.602, 26.436], [9.812, 10.038, 24.908], [1.278, 1.354, 22.234], [9.644, 7.533, 22.142], [2.806, 8.6, 26.438], [8.061, 7.454, 26.017], [8.061, 0.948, 24.427], [4.56, 0.948, 24.425], [2.811, 4.787, 24.915], [6.312, 8.602, 26.444], [9.812, 6.16, 26.385], [6.228, 2.464, 22.586], [8.139, 2.688, 20.958], [0.926, 5.229, 20.814], [3.461, 9.138, 16.895], [5.114, 1.31, 19.166], [8.011, 1.403, 22.439], [6.564, 7.634, 22.295], [8.065, 3.674, 24.62], [4.561, 6.2, 24.43], [1.064, 6.191, 24.432], [7.022, 7.781, 19.7], [1.063, 3.665, 24.623], [4.561, 7.45, 26.016], [6.308, 0.91, 26.382], [2.81, 10.035, 24.907], [4.991, 9.269, 15.314], [1.061, 8.915, 24.614], [2.814, 6.158, 26.386], [6.313, 4.791, 24.911], [2.518, 7.45, 16.669], [4.574, 1.286, 22.34], [2.622, 9.07, 18.791], [6.311, 10.039, 24.913], [9.815, 4.789, 24.914], [8.131, 6.269, 22.364], [4.495, 7.831, 20.583], [9.975, 2.217, 22.504], [9.888, 3.752, 20.924], [6.273, 10.342, 22.797], [2.809, 3.347, 26.443], [7.823, 0.848, 17.004], [4.562, 3.673, 24.626], [2.803, 7.63, 22.48], [1.23, 2.714, 20.634], [4.677, 6.557, 22.339], [6.297, 5.068, 22.801], [9.81, 0.908, 26.38], [4.562, 8.922, 24.627], [1.061, 0.941, 24.429], [6.712, 0.393, 20.351], [2.902, 2.445, 22.532], [8.06, 6.201, 24.432], [6.237, 5.559, 18.095], [7.404, 9.295, 21.269], [9.812, 3.35, 26.44], [6.309, 6.16, 26.385], [8.494, 3.962, 13.714], [8.062, 2.204, 26.01], [0.904, 6.623, 22.217], [8.06, 8.922, 24.626], [2.81, 0.905, 26.379], [4.56, 2.2, 26.011], [1.742, 1.586, 17.279], [2.855, 10.354, 22.789], [4.224, 5.135, 15.915], [6.575, 3.365, 16.219], [6.8, 6.082, 15.269], [9.508, 3.408, 18.972], [1.91, 6.889, 18.476], [7.054, 3.932, 11.184], [6.792, 9.978, 16.49], [3.123, 5.094, 22.482], [10.64, 8.067, 18.145], [4.146, 10.729, 20.63], [4.82, 7.796, 17.938], [4.602, 2.822, 20.649], [3.121, 5.512, 19.316], [1.958, 3.389, 16.28], [2.75, 4.456, 14.626], [1.231, 7.861, 20.422], [7.792, 2.939, 12.351], [10.221, 2.444, 16.702], [8.169, 2.817, 17.689], [4.109, 3.614, 13.6], [8.893, 10.135, 22.326], [10.726, 9.398, 19.333], [5.276, 10.434, 17.567], [10.918, 0.387, 18.341], [8.818, 4.589, 16.684], [0.487, 5.0, 14.911], [10.373, 4.406, 12.882], [1.103, 10.321, 20.88], [6.529, 2.799, 18.934], [7.261, 9.706, 14.683], [9.823, 5.007, 22.806], [9.068, 9.445, 19.864], [9.555, 3.09, 11.652], [2.794, 4.05, 20.772], [3.318, 1.84, 18.393], [5.973, 5.039, 16.324], [5.565, 6.921, 19.276], [10.578, 4.272, 16.53], [1.394, 3.004, 13.467], [2.871, 9.135, 21.037], [0.763, 5.313, 17.787], [7.476, 8.622, 17.216], [5.644, 10.313, 12.732]]}, "run_times": ["melt and quench of 2 cells with the learned potential PET-MAD, 64 runs (186 atoms): 4,592 to 6,851 s each on 4 vCPUs (AMD EPYC).", "r²SCAN relaxation, 128 runs (186 atoms): 148 to 1,033 s each on 16 vCPUs (AMD EPYC, Intel Xeon).", "HSE06 single point, 4 runs (186 atoms): 611 to 1,264 s each on 16 vCPUs (AMD EPYC, Intel Xeon)."]}